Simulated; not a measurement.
{"formula": "BiNiNbO5", "space_group": "P-1", "property": "Bader charges", "method": {"name": "r²SCAN+U (U = 2.4 eV on Ni), with Bader's analysis of the density", "program": "our DFT code", "known_error": "In our tests on over 100 crystals, our DFT code's and VASP's mean charges of an element differed by 0.01 e in the median, and by about 0.3 e at most, in perchlorates, where our DFT code's match a calculation with all the electrons."}, "notes": ["Sites are numbered by element in the order of the structure's list, and are given only where an element's atoms differ by 0.05 e or more.", "A Bader charge is not an oxidation state: in a salt it's usually smaller, and in an alloy it also counts how the atoms share the space.", "Our own script averages the atoms' charges, and gives any maximum of the density on a bond between two like atoms of a non-metal or metalloid to those atoms.", "The values leave out spin–orbit coupling.", "The remaining notes are on the crystal's structure and ground state.", "In our tests on oxides of divalent Mn or Ni, the gap in r²SCAN with a U was mostly too narrow, by up to 1.8 eV.", "With spin–orbit coupling a gap in r²SCAN+U is usually too narrow, so it needn't be nearer the real one than the gap without.", "r²SCAN+U can choose the wrong magnetic order, or give one to a crystal that really has none."], "caution": "The crystal's structure or ground state is in some doubt; see the notes after the results.", "values": {"mean_charges_e": {"Bi": 1.92, "Ni": 1.38, "Nb": 2.7, "O": -1.2}, "charges_of_unlike_sites_e": {"O1": -1.21, "O2": -1.22, "O3": -1.22, "O4": -1.14, "O5": -1.22}, "mean_basin_volumes_Å3": {"Bi": 21.1, "Ni": 8.9, "Nb": 11.7, "O": 14.7}}, "structure": {"cell": {"a": 5.277, "b": 6.916, "c": 7.211, "alpha": 111.46, "beta": 106.23, "gamma": 94.67}, "sites": [["Bi", "2i", 0.0965, 0.2581, 0.037], ["Ni", "2i", 0.3354, 0.871, 0.757], ["Nb", "2i", 0.3315, 0.3045, 0.6012], ["O", "2i", 0.0643, 0.2767, 0.3554], ["O", "2i", 0.2282, 0.1462, 0.7408], ["O", "2i", 0.2683, 0.9964, 0.0515], ["O", "2i", 0.3739, 0.7666, 0.4628], ["O", "2i", 0.4416, 0.5929, 0.7896]], "relaxed_in": "r²SCAN+U (U = 2.4 eV on Ni)", "starting_structure": "a calculated one from the Open Quantum Materials Database"}, "ground_state": {"method": "r²SCAN+U", "program": "our DFT code", "energy_above_hull_meV_per_atom": 75, "magnetic_order": "antiferromagnetic"}, "notes_on_the_results": {"notes": ["The remaining notes are on the crystal's structure and ground state.", "The ground state's band edges weren't searched for again with spin–orbit coupling, so its gap with that may be too wide."]}, "run_times": {"this_property": ["Our DFT code, r²SCAN+U single point with Bader charges (32 atoms, 90 k-points, spin-polarised): 1.7 min on 16 vCPUs (AMD EPYC)."]}}